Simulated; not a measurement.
{"formula": "Tm4Ni2InGe4", "space_group": "C2/m", "property": "surface energy and work function", "of": {"face": "(2 0 1)", "termination": "Tm, with Ge at 0.41 Å beneath it as cut"}, "method": {"name": "r²SCAN on a slab", "program": "our DFT code", "known_error": "In our r²SCAN tests, work functions were 0.2 eV too low on average and up to 0.7 (37 faces of 16 crystals), and five elements' mean surface energies within 21% of measurement; compounds' are untested."}, "notes": ["The slab has no spin, so any moment that Ni would take up at the face is left out.", "The surface stress is rough: in our test on one face of a metal, it went from 0.8 to 1.9 N/m with the mesh and the thickness.", "The cut breaks 16.2 Tm–Ge (3.02 to 3.11 Å), 12.2 Tm–Tm (3.43 to 3.75 Å), 8.1 Tm–In (3.36 Å), 4.1 In–Ge (3.06 Å), 4.1 Tm–Ni (2.92 Å) and 2.0 Ge–Ge (2.48 Å) bonds per nm², for the two new faces together.", "The slab is bare and stoichiometric. A learned potential (PET-OMat) chose its cut and starting positions, from which r²SCAN relaxed it. A reconstruction may have been missed, and no other thickness was tried.", "The remaining notes are on the crystal's structure and ground state.", "Tm is calculated as trivalent, with its 4f electrons held in the core, so their moment and levels are left out. Its PAW file is pslibrary's, regenerated with an added f projector that was set by agreement with VASP."], "structure": {"cell": {"a": 15.249, "b": 4.169, "c": 6.929, "beta": 108.68}, "sites": [["Tm", "4i", 0.3442, 0, 0.0623], ["Tm", "4i", 0.4072, 0, 0.6071], ["Ni", "4i", 0.2166, 0, 0.6455], ["In", "2a", 0, 0, 0], ["Ge", "4i", 0.065, 0, 0.6631], ["Ge", "4i", 0.2031, 0, 0.2698]], "relaxed_in": "r²SCAN", "starting_structure": "a measured one from the Crystallography Open Database", "slab": {"atoms": 33, "thickness_A": 12.7, "surface_cell": {"a": 4.17, "b": 12.01, "gamma": 80.0}}}, "values": {"surface_energy_J_per_m2": 1.3, "work_function_eV": 3.29, "tensile_surface_stress_averaged_over_directions_N_per_m": 1.3, "outer_atoms_move_out_from_slab_middle_A": {"Tm": -0.12}}, "ground_state": {"method": "r²SCAN", "program": "our DFT code", "energy_above_hull_meV_per_atom": 0, "magnetic_order_without_4f_moments": "none"}, "run_times": {"this_property": ["The learned potential PET-OMat, first guess at the structure, which DFT may not use (11 atoms): 10 s on 4 vCPUs (AMD EPYC).", "The learned potential PET-OMat, screening and relaxations of candidate slabs, 3 runs (at most 112 atoms): from 29 s (1 face) to 3.2 min (15 faces) on 16 vCPUs, summing to 4.7 min.", "Our DFT code, r²SCAN relaxation in a fixed cell, 4 runs (cell with vacuum): from 72 s (33 atoms, 27 k-points, 8 steps) to 2.4 min (55 atoms, 18 k-points, 7 steps) on 16 vCPUs (Intel Xeon), summing to 6.9 min.", "Our DFT code, r²SCAN single point, 8 runs: from 19 s (11 atoms, 1,024 k-points) to 1.8 min (22 atoms, 104 k-points, cell with vacuum) on 16 vCPUs, summing to 11 min.", "Together these used 6.0 vCPU-hours.", "These runs were for 4 cuts of its faces together."]}}